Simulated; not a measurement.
{"formula": "Sr2Cu2CmRuO9", "space_group": "P3m1", "property": "band gap", "method": {"name": "HSE06, without phonons or spin–orbit coupling", "program": "dft", "known_error": "We have no test on such magnets, and in our tests on four magnetic dioxides of actinides HSE06 missed the measured gap by 0.3 eV on average."}, "notes": ["The least direct gap is taken within one spin.", "HSE06 with spin–orbit coupling isn't set up here for magnets.", "The remaining notes are on the crystal's structure and ground state.", "Nearly all the compounds of Cm from which the hull is built are copies of like elements' compounds, so a missing competing phase is likelier than usual.", "r²SCAN binds monovalent Cu in oxides too weakly against divalent Cu and the metal, by about 0.1 eV for each Cu atom in our test against measurement. So it makes Cu₂O unstable against CuO and Cu, though the real one is stable.", "Without a U, r²SCAN can turn an insulating oxide or halide with moments into a metal.", "The magnetic orders were compared without spin–orbit coupling, which is strong on Ru, and can change which is lowest.", "r²SCAN can give a metal moments that are too large, or that the real one lacks, and can choose the wrong order."], "caution": "Some of these results are doubtful; see the notes after them.", "structure": {"cell": {"a": 5.472, "c": 6.7}, "sites": [["Sr", "1a", 0, 0, 0], ["Sr", "1b", "1/3", "2/3", 0.3542], ["Cu", "1a", 0, 0, 0.5134], ["Cu", "1b", "1/3", "2/3", 0.8381], ["Cm", "1c", "2/3", "1/3", 0.6923], ["Ru", "1c", "2/3", "1/3", 0.1804], ["O", "3d", 0.1666, 0.8334, 0.6743], ["O", "3d", 0.5071, 0.4929, 0.9948], ["O", "3d", 0.8308, 0.1692, 0.3446]], "relaxed_in": "r²SCAN", "starting_structure": "a guess, made by putting other elements into another crystal's structure, with its cell estimated from like compounds, by learned potentials and a fit to DFT's volumes"}, "values": {"band_gap_eV": 1.23, "gap_type": "between opposite spins", "valence_top_at": "A", "conduction_bottom_at": "K", "least_direct_gap_eV": 1.53, "least_direct_gap_at": "K", "band_gap_with_spin_orbit_eV": null}, "ground_state": {"method": "r²SCAN", "program": "dft", "energy_above_hull_meV_per_atom": 73, "band_gap_eV": 0.0, "band_gap_with_spin_orbit_eV": 0.0, "magnetic_order": "ferrimagnetic", "kind_of_order_is_decided_in_this_method": false}, "notes_on_the_results": {"notes": ["The valence top is in the majority spin, and the conduction bottom in the other.", "HSE06 can hold up moments and open a false gap in a compound of a 4d or 5d metal that is really a metal, as many ruthenates and molybdates are.", "The structure was relaxed as a metal's, since r²SCAN leaves it no gap.", "The remaining notes are on the crystal's structure and ground state.", "The crystal's relaxation began in space group P-3m1 with 15 atoms in the primitive cell, and didn't keep that symmetry.", "The magnetic order is undecided, since the lowest states are too close to rank with confidence.", "The gap depends on the order: in r²SCAN and on the same k-points, another state, with opposed spins and no net moment, has a gap of 0.20 eV.", "Spin–orbit coupling takes the ground state's density of states at the Fermi level from 0.08 to 0.10 per eV per atom."]}, "run_times": {"this_property": ["HSE06 single point with band energies (15 atoms, 100 k-points, bands at 5 k-points, spin-polarised): 8.6 min on 16 vCPUs (Intel Xeon)."]}}